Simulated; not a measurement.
{"material": "amorphous Si₅₉P₂₅Al₁₆ oxide", "family": "silicate glasses and oxynitrides", "design": {"base": "Si", "second": "P", "second_percent": 25, "third": "Al", "third_percent": 16, "fourth": null, "fourth_percent": 0, "nitrogen": 0}, "nominal_atomic_percent": {"Al": 5.25, "O": 67.16, "P": 8.21, "Si": 19.38}, "method": "One cell of this glass, which learned potentials quenched from the melt and DFT then relaxed. One cell's values scatter about the glass's. Springs kept the hot anions from pairing. So fast a quench leaves more disorder than a real glass has, and the composition may really crystallise or unmix. VASP then calculated the cells in r²SCAN+rVV10 at one k-point, without spin. A cell counts as relaxed if no force is over 0.15 eV/Å. A learned potential proposes how the ions follow a strain or a field, and directions in which it slides are pinned. That can leave one cell's modulus a fifth too high. The moduli are Voigt's averages, an upper bound. Neighbours are counted within 1.32 times the cation's usual distance to its three nearest anions, and their means are over the cations. The mean bond length averages each kind of bond's median. The formation energy is from the elements' crystals and molecules, whose runs had their own cutoff and k-meshes, with no correction. The electrons' responses are plain r²SCAN's. The spectrum is of independent electrons on a finer mesh, with the empty bands raised by HSE06's shift. Tauc's line is fitted where α is 30,000 to 200,000 per cm, and no gap is given where it ends well below the cells' lowest transitions. The index is at 633 nm, from ε∞ in a finite field, with that spectrum's dispersion.", "check_against_measurements": {"summary": "Against measurements on dense films and bulk glasses of oxides and oxynitrides, this method's mean error, and its root-mean-square error in a change, were: density 1% low and 5% (45 cases); Young's modulus 18% low and 21% (29 cases); index 1% high and 3% (34 cases); dielectric constant κ 3% low and 37% (76 cases); Tauc gap 13% low and 23% (31 cases, and 1 with no value). Over amorphous materials of all sorts, they were 1% high and 2% for 50 bond lengths, and 1% high and 13% for 53 coordination numbers. No formation energy or thermal conductivity was compared.", "properties": {"density": {"bar": "met", "least_change_taken_as_resolved": "12%"}, "Young's modulus": {"bar": "missed, with an error in a change of 21% (23% among films), against a bar of 11% and 64% for predicting no change", "least_change_taken_as_resolved": "26%"}, "refractive index": {"bar": "missed, with an error in a change of 4.1% among films, against a bar of 3.5% and 19% for predicting no change", "least_change_taken_as_resolved": "7%"}, "dielectric constant κ": {"bar": "missed, with an error in a change of 37% (45% among films), against a bar of 15% and 90% for predicting no change", "least_change_taken_as_resolved": "57%"}, "Tauc gap": {"bar": "missed, with an error in a change of 23%, against a bar of 9% and 39% for predicting no change", "least_change_taken_as_resolved": "26%"}, "mean bond length": {"bar": "missed, with an error in a change of 2.7% among films, against a bar of 2% and 22% for predicting no change", "least_change_taken_as_resolved": "4%"}, "mean coordination number": {"bar": "missed, with an error in a change of 13% (15% among films), against a bar of 10% and 69% for predicting no change", "least_change_taken_as_resolved": "17%"}}}, "atoms_in_the_cell": {"Al": 4, "O": 66, "P": 8, "Si": 20}, "density_g_per_cm3": 2.348, "youngs_modulus_gpa": 74.795, "mean_coordination": 4.062, "mean_bond_length_angstrom": 1.613, "formation_energy_ev_per_atom": -2.829, "bulk_modulus_gpa": 40.765, "shear_modulus_gpa": 31.316, "failures": [], "structure_from_the_learned_potential": {"cubic_cell_side_angstrom": 11.15, "positions_angstrom": {"Al": [[8.854, 3.42, 7.118], [10.88, 3.531, 1.091], [1.715, 9.363, 8.223], [3.737, 2.998, 10.56]], "O": [[1.896, 3.362, 4.278], [2.696, 2.078, 0.465], [7.881, 11.098, 8.247], [9.606, 4.995, 6.735], [9.487, 7.759, 2.099], [7.751, 10.294, 10.81], [2.958, 8.196, 8.553], [9.582, 9.746, 6.756], [5.788, 8.849, 10.059], [2.87, 3.679, 9.284], [4.531, 4.119, 0.495], [7.542, 6.684, 8.697], [4.107, 3.939, 5.602], [6.767, 3.756, 1.87], [7.479, 3.847, 5.879], [5.167, 7.07, 7.684], [7.117, 8.833, 7.117], [10.005, 3.171, 8.55], [7.805, 5.868, 1.091], [0.115, 1.911, 1.38], [3.213, 1.457, 5.657], [4.45, 10.846, 3.164], [5.646, 10.385, 0.934], [7.24, 4.066, 10.58], [2.08, 10.386, 4.836], [6.835, 0.674, 2.973], [4.469, 3.686, 3.107], [9.111, 3.739, 1.105], [0.665, 4.991, 8.494], [1.254, 0.018, 0.015], [0.143, 0.844, 4.68], [9.636, 2.085, 6.161], [7.691, 1.642, 10.25], [0.154, 3.865, 10.593], [10.007, 7.427, 5.623], [4.487, 10.301, 5.609], [6.168, 5.208, 4.272], [6.416, 9.594, 4.075], [3.329, 7.641, 5.948], [1.823, 7.649, 3.832], [7.09, 8.385, 1.075], [0.196, 5.358, 4.747], [8.635, 5.563, 4.413], [9.628, 5.375, 9.62], [5.389, 2.51, 9.731], [7.121, 6.398, 6.166], [0.092, 9.724, 3.231], [9.02, 7.591, 10.653], [2.544, 10.751, 7.479], [8.702, 9.953, 3.07], [4.252, 8.457, 3.838], [5.11, 1.744, 1.473], [9.946, 0.24, 9.973], [0.837, 8.672, 6.882], [1.889, 3.391, 6.887], [0.511, 9.464, 9.487], [2.975, 5.696, 7.588], [7.662, 11.002, 5.605], [3.757, 6.073, 4.039], [9.963, 7.606, 8.204], [7.388, 3.153, 8.268], [10.42, 3.075, 4.014], [0.511, 4.529, 2.258], [10.321, 9.787, 0.794], [8.943, 1.134, 3.925], [1.845, 0.496, 2.557]], "P": [[7.372, 5.198, 5.238], [7.776, 4.346, 0.883], [10.691, 4.292, 9.285], [6.501, 9.426, 0.035], [10.045, 1.764, 4.739], [4.939, 9.801, 4.221], [6.86, 2.799, 9.622], [3.118, 7.451, 4.437]], "Si": [[1.519, 1.189, 1.09], [2.996, 11.036, 6.001], [6.709, 7.321, 7.475], [0.552, 4.119, 3.785], [8.374, 0.216, 9.753], [9.981, 9.334, 2.308], [2.76, 2.992, 5.606], [4.601, 4.728, 4.304], [10.454, 8.382, 6.86], [5.151, 3.348, 1.712], [11.102, 10.402, 10.634], [8.042, 10.159, 6.92], [5.541, 0.35, 2.111], [9.98, 5.842, 5.435], [8.404, 7.411, 0.965], [7.811, 10.966, 3.965], [3.569, 7.182, 7.532], [1.04, 10.919, 3.744], [9.052, 6.847, 9.228], [2.169, 4.423, 8.102]]}}, "structure_relaxed_by_dft": {"cubic_cell_side_angstrom": 11.176, "positions_angstrom": {"Al": [[8.872, 3.427, 7.134], [10.893, 3.532, 1.088], [1.712, 9.381, 8.243], [3.754, 2.998, 10.571]], "O": [[1.895, 3.362, 4.291], [2.71, 2.071, 0.451], [7.917, 11.117, 8.264], [9.629, 5.003, 6.752], [9.507, 7.778, 2.098], [7.775, 10.32, 10.822], [2.946, 8.208, 8.58], [9.601, 9.761, 6.752], [5.809, 8.893, 10.076], [2.891, 3.69, 9.294], [4.542, 4.118, 0.477], [7.56, 6.696, 8.72], [4.124, 3.928, 5.602], [6.776, 3.782, 1.86], [7.499, 3.864, 5.905], [5.176, 7.079, 7.699], [7.141, 8.845, 7.144], [10.031, 3.18, 8.561], [7.818, 5.887, 1.067], [0.111, 1.908, 1.356], [3.214, 1.456, 5.672], [4.462, 10.86, 3.159], [5.691, 10.423, 0.933], [7.278, 4.067, 10.608], [2.085, 10.415, 4.839], [6.85, 0.667, 2.993], [4.472, 3.742, 3.092], [9.13, 3.765, 1.123], [0.671, 4.986, 8.518], [1.259, 0.003, 0.033], [0.141, 0.847, 4.713], [9.649, 2.09, 6.172], [7.721, 1.653, 10.261], [0.126, 3.876, 10.616], [10.033, 7.433, 5.638], [4.492, 10.333, 5.605], [6.183, 5.217, 4.304], [6.415, 9.606, 4.09], [3.353, 7.689, 5.978], [1.819, 7.654, 3.894], [7.117, 8.415, 1.053], [0.185, 5.349, 4.754], [8.647, 5.575, 4.435], [9.657, 5.387, 9.616], [5.426, 2.531, 9.758], [7.136, 6.409, 6.19], [0.079, 9.767, 3.24], [9.049, 7.602, 10.67], [2.553, 10.756, 7.49], [8.71, 9.961, 3.079], [4.24, 8.485, 3.861], [5.131, 1.756, 1.495], [9.974, 0.245, 10.007], [0.836, 8.694, 6.899], [1.896, 3.406, 6.895], [0.511, 9.492, 9.509], [2.965, 5.717, 7.583], [7.668, 11.015, 5.62], [3.773, 6.103, 4.103], [9.977, 7.633, 8.216], [7.423, 3.168, 8.295], [10.442, 3.06, 4.022], [0.51, 4.514, 2.261], [10.335, 9.811, 0.796], [8.974, 1.114, 3.946], [1.837, 0.523, 2.572]], "P": [[7.387, 5.212, 5.264], [7.796, 4.363, 0.886], [10.713, 4.297, 9.301], [6.525, 9.462, 0.026], [10.064, 1.759, 4.757], [4.942, 9.823, 4.223], [6.894, 2.815, 9.645], [3.125, 7.478, 4.476]], "Si": [[1.527, 1.192, 1.089], [3.0, 11.058, 6.01], [6.721, 7.333, 7.499], [0.546, 4.11, 3.791], [8.401, 0.221, 9.774], [9.998, 9.359, 2.312], [2.767, 2.995, 5.614], [4.614, 4.748, 4.316], [10.476, 8.4, 6.867], [5.157, 3.364, 1.709], [11.126, 10.424, 10.666], [8.059, 10.176, 6.936], [5.56, 0.353, 2.116], [10.002, 5.845, 5.446], [8.425, 7.431, 0.956], [7.828, 10.979, 3.979], [3.574, 7.202, 7.558], [1.034, 10.957, 3.757], [9.076, 6.861, 9.242], [2.178, 4.435, 8.115]]}}, "run_times": ["melt and quench on the learned potential PET-MAD-S 1.6 (with VASP's single points, to correct its pressure), 4 runs (100 to 104 atoms): 4,002 to 9,952 s each on 4 vCPUs (AMD EPYC, Intel Xeon).", "r²SCAN+rVV10 relaxation in VASP, 6 runs (98 to 104 atoms): 297 to 533 s each on 16 vCPUs (AMD EPYC, Intel Xeon).", "melt and quench on the learned potential PET-MAD-S 1.6, 2 runs (98 to 104 atoms): 4,109 to 7,243 s each on 4 vCPUs (AMD EPYC, Intel Xeon).", "r²SCAN response to a field in VASP, 3 runs (103 to 104 atoms): 1,157 to 1,673 s each on 16 vCPUs (AMD EPYC).", "r²SCAN response to a field in VASP (again, by damped steps, as the Born charges had missed their sum rule), 2 runs (103 to 104 atoms): 1,020 to 2,982 s each on 16 vCPUs (AMD EPYC).", "r²SCAN+rVV10 force constants in VASP, 3 runs (103 to 104 atoms): 464 to 1,005 s each on 16 vCPUs (AMD EPYC).", "r²SCAN+rVV10 elastic constants in VASP, 5 runs (98 to 104 atoms): 850 to 1,082 s each on 16 vCPUs (AMD EPYC, Intel Xeon).", "HSE06 levels in VASP, 3 runs (103 to 104 atoms): 134 to 196 s each on 16 vCPUs (AMD EPYC, Intel Xeon).", "r²SCAN optical spectrum in VASP, 3 runs (103 to 104 atoms): 366 to 651 s each on 16 vCPUs (AMD EPYC, Intel Xeon)."]}